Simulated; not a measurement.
{"conductor": "Re (hcp)", "space_group": "P6_3/mmc (194)", "shape": "a free-standing (10-11) film with both faces ending in Re that, as cut, lies 0.35 Å above the next layer", "atoms_in_the_bare_cut's_repeat": "Re28", "nominal_thickness_nm_at_r²SCAN's_lattice": 2.95, "series": ["The (10-11) films of Re (hcp) with both faces ending in Re that, as cut, lies 0.35 Å above the next layer", "Conductors' bare films of about 3 nm in thickness"], "about": "The ballistic conductance counts the channels that are open along the current, with the atoms at rest. It's the most that this perfect periodic structure could pass, with ideal contacts, and isn't a resistivity: a real line conducts far less once it's longer than a mean free path, and roughness can scatter its surface's states most.", "method": "Plane-wave PAW DFT in VASP, in r²SCAN, PBEsol, RPBE and PBEsol+SOC, at 450 eV, with the datasets Re, about 15 Å of vacuum and no dipole correction. The structure is r²SCAN's, and in PBEsol and RPBE it's scaled evenly to that method's own bulk volume, without being relaxed again. PBEsol+SOC adds spin–orbit coupling to PBEsol's converged potential, without further self-consistency. The self-consistent run, which gives the work function, has a Gaussian smearing of 0.06 eV, and k-points that span 60 Å or more. In its fixed potential we took the bands and their slopes at 170 k-points in r²SCAN. Our own script then continued each level linearly across its cell of that mesh, found the chemical potential at 300 K, and averaged the number of open channels over the electrons' energies. The bulk's values are calculated likewise, along the same direction. The nominal thickness is that of a layer that holds the conductor's atoms at the bulk's mean volume for an atom. The excess energy is at 0 K, over as much of the bulk crystal as its atoms make. 1 fΩ m² is 10⁻¹⁵ Ω m², and one quantum is 77.5 µS.", "structure_found_by": "It's a flat cut through the crystal. It keeps r²SCAN's bulk lattice along its plane, in the shortest repeat. PBEsol relaxed all its atoms, both as cut and from a shaken start with no symmetry. The shaken one ended no lower, to within 9 meV, so r²SCAN then relaxed the other. Longer repeats and other packings weren't searched, so it needn't be the lowest form, and a real film might reconstruct or break up. r²SCAN's relaxation has 0.1 eV of smearing, and k-points that span 40 Å or more. With those it also tried a start with parallel moments and one with mixed signs. No moment of 0.1 μB stayed that lowers the cell by 3 meV, so the final runs start with no spin.", "tests": "Our sums gave free electrons' exact conductance within 1% in one, two and three dimensions, but they can miscount at a node or a small gap, usually upwards, unless the mesh there is very fine. Several metals' bulk conductances are within about 1% of those that a second code, our DFT code, gave by another method, and CoSi's and CuAl2's within 3%. A finer mesh moved most tested bulks' by at most about 1%. In seven films, of Cu, Ru, Mo, NiAl, MoP, CoSi and NbAs, a cutoff of 600 eV, 5 Å more vacuum, denser k-points or a finer mesh for the bands moved r²SCAN's conductance by at most 1.1%, its excess energy by 0.4% and its work function by 0.03 eV (0.7%). ", "lab_check": "The conductance hasn't been checked against measurements. The work functions missed our check, on 24 clean faces of ten elements, in films of 1.5 nm or more, against Derry, Kern and Worth's recommended values (as arXiv:1902.07811 quotes them). On average r²SCAN's were 0.28 eV (5.9%) off, PBEsol's 0.20 eV (4.2%) and RPBE's 0.41 eV (8.7%), mostly too low, where our mark was 5%. Their changes between faces were 38 to 43% off, against a mark of 35%, though about 89% had the right sign.", "results": {"r²SCAN": {"ballistic_conductance_along": {"[1-210]": {"in_quanta_of_2e2_over_h_per_nm_of_width": 35.4, "per_area_of_the_cross_section_per_fOhm_m2": 0.93, "the_bulk's_per_fOhm_m2": 1.11, "over_the_bulk's": 0.837, "quanta_with_the_chemical_potential_shifted_by_eV": {"-0.2": 35.7, "-0.1": 35.1, "+0.1": 35.3, "+0.2": 35.0}, "conductivity_over_the_bulk's_if_all_states_had_one_lifetime": 0.614}, "[11-2-3]": {"in_quanta_of_2e2_over_h_per_nm_of_width": 26.0, "per_area_of_the_cross_section_per_fOhm_m2": 0.684, "the_bulk's_per_fOhm_m2": 1.4, "over_the_bulk's": 0.49, "quanta_with_the_chemical_potential_shifted_by_eV": {"-0.2": 30.4, "-0.1": 29.0, "+0.1": 24.6, "+0.2": 25.4}, "conductivity_over_the_bulk's_if_all_states_had_one_lifetime": 0.263}}, "density_of_states_at_the_chemical_potential_per_eV_and_atom_of_the_conductor": 0.783, "the_bulk's_density_of_states": 0.708, "work_function_eV": 5.0, "excess_energy_eV_per_atom": 0.221, "excess_energy_per_nominal_surface_J_m2": 3.55}, "PBEsol": {"lengths_scaled_by": 0.9967, "ballistic_conductance_along": {"[1-210]": {"in_quanta_of_2e2_over_h_per_nm_of_width": 35.8, "per_area_of_the_cross_section_per_fOhm_m2": 0.944, "the_bulk's_per_fOhm_m2": 1.16, "over_the_bulk's": 0.817, "quanta_with_the_chemical_potential_shifted_by_eV": {"-0.2": 36.7, "-0.1": 36.3, "+0.1": 36.2, "+0.2": 36.2}, "conductivity_over_the_bulk's_if_all_states_had_one_lifetime": 0.61}, "[11-2-3]": {"in_quanta_of_2e2_over_h_per_nm_of_width": 26.3, "per_area_of_the_cross_section_per_fOhm_m2": 0.695, "the_bulk's_per_fOhm_m2": 1.43, "over_the_bulk's": 0.487, "quanta_with_the_chemical_potential_shifted_by_eV": {"-0.2": 30.9, "-0.1": 29.7, "+0.1": 25.1, "+0.2": 26.4}, "conductivity_over_the_bulk's_if_all_states_had_one_lifetime": 0.27}}, "density_of_states_at_the_chemical_potential_per_eV_and_atom_of_the_conductor": 0.8, "the_bulk's_density_of_states": 0.742, "work_function_eV": 5.06, "excess_energy_eV_per_atom": 0.229, "excess_energy_per_nominal_surface_J_m2": 3.7}, "RPBE": {"lengths_scaled_by": 1.0086, "ballistic_conductance_along": {"[1-210]": {"in_quanta_of_2e2_over_h_per_nm_of_width": 35.3, "per_area_of_the_cross_section_per_fOhm_m2": 0.918, "the_bulk's_per_fOhm_m2": 1.1, "over_the_bulk's": 0.834, "quanta_with_the_chemical_potential_shifted_by_eV": {"-0.2": 35.7, "-0.1": 35.4, "+0.1": 35.2, "+0.2": 34.9}, "conductivity_over_the_bulk's_if_all_states_had_one_lifetime": 0.61}, "[11-2-3]": {"in_quanta_of_2e2_over_h_per_nm_of_width": 25.8, "per_area_of_the_cross_section_per_fOhm_m2": 0.673, "the_bulk's_per_fOhm_m2": 1.38, "over_the_bulk's": 0.488, "quanta_with_the_chemical_potential_shifted_by_eV": {"-0.2": 30.4, "-0.1": 29.5, "+0.1": 24.4, "+0.2": 25.8}, "conductivity_over_the_bulk's_if_all_states_had_one_lifetime": 0.264}}, "density_of_states_at_the_chemical_potential_per_eV_and_atom_of_the_conductor": 0.849, "the_bulk's_density_of_states": 0.775, "work_function_eV": 4.79, "excess_energy_eV_per_atom": 0.198, "excess_energy_per_nominal_surface_J_m2": 3.13}, "PBEsol+SOC": {"lengths_scaled_by": 0.9967, "ballistic_conductance_along": {"[1-210]": {"in_quanta_of_2e2_over_h_per_nm_of_width": 29.7, "per_area_of_the_cross_section_per_fOhm_m2": 0.784, "the_bulk's_per_fOhm_m2": 0.973, "over_the_bulk's": 0.806, "quanta_with_the_chemical_potential_shifted_by_eV": {"-0.2": 32.0, "-0.1": 30.3, "+0.1": 30.5, "+0.2": 30.4}, "conductivity_over_the_bulk's_if_all_states_had_one_lifetime": 0.578}, "[11-2-3]": {"in_quanta_of_2e2_over_h_per_nm_of_width": 18.6, "per_area_of_the_cross_section_per_fOhm_m2": 0.491, "the_bulk's_per_fOhm_m2": 0.987, "over_the_bulk's": 0.497, "quanta_with_the_chemical_potential_shifted_by_eV": {"-0.2": 25.2, "-0.1": 21.1, "+0.1": 17.1, "+0.2": 18.4}, "conductivity_over_the_bulk's_if_all_states_had_one_lifetime": 0.232}}, "density_of_states_at_the_chemical_potential_per_eV_and_atom_of_the_conductor": 0.765, "the_bulk's_density_of_states": 0.667}}, "agreement_on_the_conductance_per_area": {"[1-210]": {"range_across_methods_as_percent_of_their_mean": 18, "it_is": "below the bulk's in every method"}, "[11-2-3]": {"range_across_methods_as_percent_of_their_mean": 32, "it_is": "below the bulk's in every method"}}, "inside_the_film": {"about": "In r²SCAN. The shares of the conductance along [1-210] weigh each state by its projections on the atoms' spheres, which favour d orbitals.", "layers": 28, "spacings_of_the_top_layers_in_the_bulk_and_here_A": [[0.351, 0.319], [1.755, 1.724], [0.351, 0.281]], "percent_of_the_conductance_by_layer_from_the_top": [["Re", 5.7], ["Re", 6.6], ["Re", 3.0], ["Re", 2.9], ["Re", 3.1], ["Re", 3.3], ["Re", 3.2], ["Re", 3.0], ["Re", 3.3], ["Re", 3.4], ["Re", 3.2], ["Re", 3.2], ["Re", 3.2], ["Re", 3.1], ["Re", 3.1], ["Re", 3.2], ["Re", 3.2], ["Re", 3.2], ["Re", 3.4], ["Re", 3.3], ["Re", 3.0], ["Re", 3.2], ["Re", 3.3], ["Re", 3.1], ["Re", 2.9], ["Re", 3.0], ["Re", 6.6], ["Re", 5.7]], "surface_states": {"about": "States with over three quarters of their weight within 5 Å of the outermost atoms. We haven't tested which of them are topological.", "percent_of_the_conductance": 9, "percent_of_the_atoms_that_lie_there": 43}}, "structure_in_r²SCAN": {"repeat_A": [[2.7583, 0.0, 0.0], [1.3791, 5.0611, 0.0]], "currents'_directions": {"[1-210]": [1.0, 0.0, 0.0], "[11-2-3]": [0.263, -0.965, 0.0]}, "atoms_A": [["Re", 4.137, 4.823, 7.563], ["Re", 2.758, 7.18, 7.882], ["Re", 2.758, 3.634, 9.606], ["Re", 4.137, 5.946, 9.887], ["Re", 1.379, 2.531, 11.701], ["Re", 2.758, 4.876, 12.043], ["Re", 4.137, 6.447, 13.811], ["Re", 4.137, 3.712, 14.133], ["Re", 2.758, 5.326, 15.912], ["Re", 2.758, 2.596, 16.258], ["Re", 4.137, 4.196, 18.019], ["Re", 2.758, 6.521, 18.357], ["Re", 2.758, 3.073, 20.127], ["Re", 4.137, 5.401, 20.469], ["Re", 2.758, 7.001, 22.231], ["Re", 2.758, 4.268, 22.573], ["Re", 4.137, 5.88, 24.343], ["Re", 4.137, 3.145, 24.681], ["Re", 2.758, 4.744, 26.442], ["Re", 4.137, 7.076, 26.788], ["Re", 4.137, 3.628, 28.567], ["Re", 2.758, 5.954, 28.889], ["Re", 4.137, 7.526, 30.657], ["Re", 4.137, 4.81, 30.999], ["Re", 2.758, 6.455, 32.813], ["Re", 2.758, 3.707, 33.094], ["Re", 4.137, 5.222, 34.818], ["Re", 1.379, 2.518, 35.137]]}, "run_times": ["r²SCAN relaxation of a bulk crystal, in VASP, 2 runs (2 atoms): 23 to 32 s each on 16 vCPUs (AMD EPYC).", "r²SCAN bands of a bulk crystal, in VASP (2 atoms): 216 s on 16 vCPUs (AMD EPYC).", "PBEsol relaxation of a bulk crystal, in VASP, 2 runs (2 atoms): 10 to 29 s each on 16 vCPUs (AMD EPYC).", "PBEsol bands of a bulk crystal, in VASP (2 atoms): 91 s on 16 vCPUs (Intel Xeon).", "RPBE relaxation of a bulk crystal, in VASP, 2 runs (2 atoms): 10 to 31 s each on 16 vCPUs (AMD EPYC, Intel Xeon).", "RPBE bands of a bulk crystal, in VASP (2 atoms): 67 s on 16 vCPUs (AMD EPYC).", "PBEsol bands with spin–orbit coupling of a bulk crystal, in VASP (2 atoms): 320 s on 16 vCPUs (Intel Xeon).", "PBEsol relaxation of a film, in VASP, 2 runs (28 atoms): 2,312 to 4,401 s each on 32 vCPUs (AMD EPYC, Intel Xeon).", "r²SCAN relaxation of a film, in VASP (28 atoms): 3,895 s on 32 vCPUs (AMD EPYC).", "r²SCAN single point of a film, in VASP, 2 runs (28 atoms): 5,225 to 7,542 s each on 32 vCPUs (AMD EPYC).", "r²SCAN bands of a film, in VASP (28 atoms): 9,161 s on 32 vCPUs (Intel Xeon).", "r²SCAN single point of a bulk crystal, in VASP (2 atoms): 334 s on 16 vCPUs (AMD EPYC).", "PBEsol bands of a film, in VASP (28 atoms): 3,164 s on 32 vCPUs (AMD EPYC).", "PBEsol single point of a bulk crystal, in VASP (2 atoms): 281 s on 16 vCPUs (AMD EPYC).", "RPBE bands of a film, in VASP (28 atoms): 3,191 s on 32 vCPUs (Intel Xeon).", "RPBE single point of a bulk crystal, in VASP (2 atoms): 279 s on 16 vCPUs (Intel Xeon).", "PBEsol bands with spin–orbit coupling of a film, in VASP (28 atoms): 13,636 s on 32 vCPUs (AMD EPYC)."]}